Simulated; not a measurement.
{"formula": "MnTa2S5", "space_group": "Cmcm", "property": "electric field gradients and quadrupole couplings", "method": {"name": "r²SCAN+rVV10", "program": "dft", "known_error": "In our tests on 74 crystals, none a known magnet or with a U, 83 quadrupole couplings lay typically 10% from the measured ones, but small ones can be far off, and in four salts with nearly degenerate d orbitals Fe's Mössbauer splittings were mostly 1.6 to 3 times too large."}, "notes": ["The gradients are for atoms at rest. Vzz is the tensor's principal value of largest size. A coupling is the size of eQVzz/h, for the isotope's tabulated quadrupole moment Q (Stone, IAEA, INDC(NDS)-0833, 2021). A site's number counts its element's sites in the structure's order.", "Spin–orbit coupling is left out, which can move the gradients at and beside Ta. In our tests it moved some heavy elements' by next to nothing, and Bi's in Bi₂Se₃ by over half.", "The gradients are those of the magnetic state, whose order, uneven filling of the orbitals or slight distortion can give a site a gradient or an asymmetry that the structure's symmetry forbids. Where it makes a site's atoms differ, the largest is given. An NQR line leaves out the hyperfine field of that order, which would split it.", "The remaining notes are on the crystal's structure and ground state.", "r²SCAN+rVV10 can give a metal moments that are too large, or that the real one lacks, and can choose the wrong order."], "caution": "Some of these results are doubtful; see the notes after them.", "values": {"sites": {"Mn": {"Vzz_1e21_V_per_m2": -6.59, "asymmetry": 0.16, "Vzz_axis": "along c", "isotope": "55Mn", "quadrupole_coupling_size_MHz": 52.6, "highest_NQR_line_MHz": 15.7}, "Ta": {"Vzz_1e21_V_per_m2": -8.29, "asymmetry": 0.46, "isotope": "181Ta", "quadrupole_coupling_size_MHz": 635, "highest_NQR_line_MHz": 133}, "S1": {"Vzz_1e21_V_per_m2": -1.1, "asymmetry": 0.97, "isotope": "33S", "quadrupole_coupling_size_MHz": 1.85, "highest_NQR_line_MHz": 1.06}, "S2": {"Vzz_1e21_V_per_m2": 2.25, "asymmetry": 0.75, "isotope": "33S", "quadrupole_coupling_size_MHz": 3.77, "highest_NQR_line_MHz": 2.05}, "S3": {"Vzz_1e21_V_per_m2": -2.29, "asymmetry": 0.2, "isotope": "33S", "quadrupole_coupling_size_MHz": 3.84, "highest_NQR_line_MHz": 1.93}}}, "structure": {"cell": {"a": 3.416, "b": 12.658, "c": 15.209}, "sites": [["Mn", "4c", 0, 0.1616, 0.25], ["Ta", "8f", 0, 0.2883, 0.6016], ["S", "4c", 0, 0.7854, 0.25], ["S", "8f", 0, 0.0738, 0.12], ["S", "8f", 0, 0.3437, 0.0578]], "relaxed_in": "r²SCAN+rVV10", "starting_structure": "a guess, made by putting other elements into another crystal's structure, and relaxing or resizing it with learned potentials"}, "ground_state": {"method": "r²SCAN+rVV10", "program": "dft", "energy_above_hull_meV_per_atom": 132, "magnetic_order": "antiferromagnetic"}, "notes_on_the_results": {"notes": ["By Löwdin's projections, Mn's d orbitals hold 5.72 electrons, and dxy + dx²−y² − (dxz + dyz)/2 − dz² is −0.20, with z along the axis of Vzz. These counts move charge from anions to cations, so they compare only between sites with like neighbours, and to about 0.03 electron. A positive imbalance makes Vzz more positive, but uneven p orbitals, which aren't counted, often outweigh it.", "At Ta, S1, S2 and S3, a coarser mesh of k-points may change the gradient by up to a quarter, or by 0.04 × 10²¹ V/m² where it is small.", "Where the asymmetry is near 1, Vzz's sign and axis say little.", "The remaining notes are on the crystal's structure and ground state.", "Against the structure on which the magnetic orders were first compared, the lowest one's relaxation shifts atoms by up to 0.11 Å.", "The ground state's bands, in r²SCAN+rVV10, touch or overlap only slightly, and that functional can close a real gap."]}, "run_times": {"this_property": ["r²SCAN+rVV10 single point with electric field gradients, 2 runs (32 atoms, spin-polarised): 68 s (80 k-points) and 2.0 min (180 k-points) on 16 vCPUs (AMD EPYC).", "r²SCAN+rVV10 single point (32 atoms, 144 k-points, spin-polarised): 1.9 min on 16 vCPUs (AMD EPYC).", "Together these used 80 vCPU-minutes."]}}